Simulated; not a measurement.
{"formula": "SrEuGeSe4", "space_group": "Ama2", "property": "refractive index and optical absorption", "method": {"name": "r²SCAN+rVV10 by independent particles, moved to HSE06's gap, without excitons, local fields, phonons or spin–orbit coupling", "program": "dft", "known_error": "We have no test on magnets, and in our tests on 54 other crystals with direct gaps over 1.2 eV, it missed the refractive index measured below the gap by 3% on average."}, "notes": ["The onsets share the error of HSE06's gap. In our tests on three rock-salt chalcogenides of divalent europium, HSE06's gap was 1 to 1.5 eV narrower than the measured one, and we have no test on its other compounds.", "The remaining notes are on the crystal's structure and ground state.", "r²SCAN can make the volume of a compound of divalent Eu 5% too small.", "r²SCAN puts europium's filled 4f states too high, so the real gap may be much wider than r²SCAN's.", "r²SCAN+rVV10 can choose the wrong magnetic order, or give one to a crystal that really has none."], "caution": "Some of these results are doubtful; see the notes after them.", "values": {"refractive_index_at_long_wavelengths": 2.37, "electronic_permittivity": 5.63, "refractive_index_at_589_nm": 2.58, "refractive_index_at_589_nm_by_polarisation": {"along a": 2.52, "along b": 2.57, "along c": 2.65}, "birefringence_at_long_wavelengths": 0.104, "birefringence_at_589_nm": 0.121, "abbe_number": null, "onset_of_direct_absorption_at_1_per_μm_eV": 1.92, "onset_above_band_gap_eV": 0.02, "onset_of_direct_absorption_at_10_per_μm_eV": 2.5, "direct_absorption_at_589_nm_per_μm": 4.2, "efficiency_of_an_ideal_solar_cell_0.5_μm_thick_by_direct_absorption_percent": 22.5}, "structure": {"cell": {"a": 10.241, "b": 10.491, "c": 7.345}, "sites": [["Sr", "4a", 0, 0, 0], ["Eu", "4b", 0.25, 0.1967, 0.4468], ["Ge", "4b", 0.25, 0.2758, 0.9661], ["Se", "4b", 0.25, 0.0772, 0.8086], ["Se", "4b", 0.25, 0.4359, 0.7387], ["Se", "8c", 0.0595, 0.2823, 0.1486]], "relaxed_in": "r²SCAN+rVV10", "starting_structure": "a calculated one, made by putting other elements into a structure from the Materials Project or the Crystallography Open Database and relaxing it with the learned potential PET-OMat"}, "ground_state": {"method": "r²SCAN+rVV10", "program": "dft", "energy_above_hull_meV_per_atom": 19, "magnetic_order": "antiferromagnetic", "kind_of_order_is_decided_in_this_method": false}, "notes_on_the_results": {"notes": ["Every transition is moved up by 1.73 eV, which makes the least direct gap 1.91 eV, as in HSE06. That is also its band gap, to within 0.02 eV.", "The transition across r²SCAN+rVV10's least direct gap is weak: its Kane energy 2|p|²/m is 0.03 eV, as a mean over polarisations (0.01 along a, 0.01 along b and 0.08 along c). That is summed over the 14 transitions within about 0.03 eV of the lowest. The first transition at that point whose mean Kane energy is 1 eV or more lies 2.67 eV higher.", "The polarisations' onsets lie close together: their spread, from where one reaches 1 per μm to where all do, is 0.07 eV.", "Up to 9 eV, the mean ε₂, smoothed by 0.1 eV, has peaks of 2.8 at 2.6 eV, 0.67 at 3.6 eV, 7.4 at 4.9 eV and 10 at 7.2 eV.", "Light of 589 nm lies above the direct gap, so the index there is the real part of a complex one, which we haven't tested and which can change fast with the wavelength. The mean index rises by 0.1231 from 656 to 486 nm, for an Abbe number of 12.8, which doesn't count, since the crystal absorbs at or near those wavelengths.", "Sunlight (AM1.5G) offers 17.1 mA/cm² above the band gap of 1.89 eV, of which a film 500 nm thick on a mirror, with no reflection at its front, absorbs 15.4. With only the radiative loss of a perfect absorber with that gap, a film's efficiency would be 22.5%. That is as uncertain as the absorption near the edge.", "The shift exceeds the gap that it corrects, so the strength of the absorption near the edge is uncertain. Where that absorption is strong, the index is uncertain too, even at long wavelengths. In a magnet one shift for all transitions is crude, and those within an ion's own shell, which colour many such crystals, are missing. r²SCAN+rVV10 misplaces the f levels of Eu, so the transitions from or to them are unreliable.", "The remaining notes are on the crystal's structure and ground state.", "The magnetic order is undecided, since the lowest states are too close to rank with confidence."]}, "run_times": {"this_property": ["HSE06 single point with band energies (28 atoms, 12 k-points, bands at 6 k-points, spin-polarised): 2.5 min on 32 vCPUs (Intel Xeon).", "r²SCAN+rVV10 single point with independent-particle optics (28 atoms, 48 k-points, 24-point k-mesh for the optics, 418 bands, k·p interpolation between the k-points, spin-polarised): 5.5 min on 16 vCPUs (Intel Xeon).", "r²SCAN+rVV10 single point with independent-particle optics (28 atoms, 48 k-points, 1 k-point for the optics, 104 empty bands, spin-polarised): 2.3 min on 16 vCPUs (Intel Xeon).", "Together these used 3.4 vCPU-hours."]}}